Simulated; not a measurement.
{"formula": "C12H14O6", "space_group": "C222_1", "property": "electric field gradients and quadrupole couplings", "method": {"name": "r²SCAN+rVV10", "program": "dft", "known_error": "In our tests on 74 crystals, 83 quadrupole couplings of various elements lay typically 10% from the measured ones, and within 25% four times in five, though small ones can be far off."}, "notes": ["The gradients are for atoms at rest. Vzz is the tensor's principal value of largest size. A coupling is the size of eQVzz/h, for the isotope's tabulated quadrupole moment Q (Stone, IAEA, INDC(NDS)-0833, 2021). A site's number counts its element's sites in the structure's order.", "Our tests had no ²H. Where water or a CH₃, NH₃ or NH₄ group turns, a measured coupling is an average, and can be far smaller.", "The remaining notes are on the crystal's structure and ground state.", "In a crystal of molecules, the gap in r²SCAN+rVV10 was typically 35 to 45% narrower than by G₀W₀ in our tests."], "caution": "Some of these results are doubtful; see the notes after them.", "values": {"sites": {"C1": {"Vzz_1e21_V_per_m2": 1.03, "asymmetry": 0.23}, "C2": {"Vzz_1e21_V_per_m2": 3.25, "asymmetry": 0.04}, "C3": {"Vzz_1e21_V_per_m2": 3.99, "asymmetry": 0.36}, "C4": {"Vzz_1e21_V_per_m2": 4.05, "asymmetry": 0.8}, "C5": {"Vzz_1e21_V_per_m2": 1.39, "asymmetry": 0.28}, "C6": {"Vzz_1e21_V_per_m2": -3.55, "asymmetry": 0.12}, "C7": {"Vzz_1e21_V_per_m2": 1.4, "asymmetry": 0.41}, "H1": {"Vzz_1e21_V_per_m2": 2.85, "asymmetry": 0.08, "isotope": "2H", "quadrupole_coupling_size_MHz": 0.197, "highest_NQR_line_MHz": 0.152}, "H2": {"Vzz_1e21_V_per_m2": 2.9, "asymmetry": 0.07, "isotope": "2H", "quadrupole_coupling_size_MHz": 0.2, "highest_NQR_line_MHz": 0.154}, "H3": {"Vzz_1e21_V_per_m2": 2.8, "asymmetry": 0.04, "isotope": "2H", "quadrupole_coupling_size_MHz": 0.193, "highest_NQR_line_MHz": 0.147}, "H4": {"Vzz_1e21_V_per_m2": 2.58, "asymmetry": 0.11, "isotope": "2H", "quadrupole_coupling_size_MHz": 0.178, "highest_NQR_line_MHz": 0.139}, "H5": {"Vzz_1e21_V_per_m2": 2.58, "asymmetry": 0.05, "isotope": "2H", "quadrupole_coupling_size_MHz": 0.179, "highest_NQR_line_MHz": 0.136}, "H6": {"Vzz_1e21_V_per_m2": 2.82, "asymmetry": 0.04, "isotope": "2H", "quadrupole_coupling_size_MHz": 0.195, "highest_NQR_line_MHz": 0.148}, "H7": {"Vzz_1e21_V_per_m2": 2.95, "asymmetry": 0.11, "isotope": "2H", "quadrupole_coupling_size_MHz": 0.204, "highest_NQR_line_MHz": 0.159}, "H8": {"Vzz_1e21_V_per_m2": 2.88, "asymmetry": 0.04, "isotope": "2H", "quadrupole_coupling_size_MHz": 0.199, "highest_NQR_line_MHz": 0.151}, "O1": {"Vzz_1e21_V_per_m2": -14.0, "asymmetry": 0.3, "Vzz_axis": "at 88° to its shortest bond (to C)", "isotope": "17O", "quadrupole_coupling_size_MHz": 8.64, "highest_NQR_line_MHz": 2.55}, "O2": {"Vzz_1e21_V_per_m2": 12.6, "asymmetry": 0.11, "Vzz_axis": "at 43° to the line to its nearest atom, an H", "isotope": "17O", "quadrupole_coupling_size_MHz": 7.78, "highest_NQR_line_MHz": 2.33}, "O3": {"Vzz_1e21_V_per_m2": 17.5, "asymmetry": 0.69, "Vzz_axis": "at 31° to its shortest bond (to C)", "isotope": "17O", "quadrupole_coupling_size_MHz": 10.9, "highest_NQR_line_MHz": 3.02}}}, "structure": {"cell": {"a": 4.906, "b": 11.39, "c": 19.964}, "sites": [["C", "4b", 0, 0.0177, 0.25], ["C", "4b", 0, 0.2611, 0.25], ["C", "8c", 0.0271, 0.4353, 0.6248], ["C", "8c", 0.0696, 0.3507, 0.9291], ["C", "8c", 0.1784, 0.4635, 0.408], ["C", "8c", 0.1691, 0.0791, 0.2938], ["C", "8c", 0.1762, 0.2016, 0.2926], ["H", "4b", 0, 0.3562, 0.25], ["H", "4b", 0, 0.9226, 0.25], ["H", "8c", 0.033, 0.4066, 0.4337], ["H", "8c", 0.1345, 0.1878, 0.4879], ["H", "8c", 0.1634, 0.3852, 0.6574], ["H", "8c", 0.1682, -0.0043, 0.0574], ["H", "8c", 0.1864, 0.2498, 0.8246], ["H", "8c", 0.2821, 0.4132, 0.3693], ["O", "8c", 0.0851, 0.2736, 0.5511], ["O", "8c", 0.1856, 0.1295, 0.4523], ["O", "8c", 0.1847, 0.4883, 0.837]], "relaxed_in": "r²SCAN+rVV10", "starting_structure": "a measured one from the Crystallography Open Database"}, "ground_state": {"method": "r²SCAN+rVV10", "program": "dft", "energy_above_hull_meV_per_atom": 196, "magnetic_order": "none"}, "notes_on_the_results": {"notes": ["By Löwdin's projections, O1's p orbital along the axis of Vzz holds 1.82 electrons, and the two across it 1.49 each on average; O2's p orbital along the axis of Vzz holds 1.36 electrons, and the two across it 1.73 each on average; O3's p orbital along the axis of Vzz holds 1.25 electrons, and the two across it 1.73 each on average. These counts move charge from anions to cations, so they compare only between sites with like neighbours, and to about 0.03 electron. In our tests such counts followed large changes of a gradient, but not always those of about 10%.", "Where the asymmetry is near 1, Vzz's sign and axis say little.", "The remaining notes are on the crystal's structure and ground state.", "Its volume ends 8% smaller than in the measured structure from which it began. The calculation leaves out thermal and zero-point expansion."]}, "run_times": {"this_property": ["r²SCAN+rVV10 single point with electric field gradients (64 atoms, 96 k-points): 41 s on 16 vCPUs (Intel Xeon).", "r²SCAN+rVV10 single point (64 atoms, 96 k-points): 52 s on 16 vCPUs (Intel Xeon).", "Together these used 25 vCPU-minutes."]}}